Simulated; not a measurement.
{"formula": "Pd7BiP2", "space_group": "I4/mmm", "property": "electric field gradients and quadrupole couplings", "method": {"name": "r²SCAN", "program": "dft", "known_error": "In our tests on 74 crystals, 83 quadrupole couplings of various elements lay typically 10% from the measured ones, and within 25% four times in five, though small ones can be far off."}, "notes": ["The gradients are for atoms at rest. Vzz is the tensor's principal value of largest size. A coupling is the size of eQVzz/h, for the isotope's tabulated quadrupole moment Q (Stone, IAEA, INDC(NDS)-0833, 2021, and for Bi arXiv:2503.19488). A site's number counts its element's sites in the structure's order. The gradients are calculated with harder PAW data than usual, which can change the gradients at elements other than Bi by about a tenth.", "Spin–orbit coupling is left out, which can move the gradients at and beside Bi. In our tests it moved some heavy elements' by next to nothing, and Bi's in Bi₂Se₃ by over half."], "caution": "Some of these results are doubtful; see the notes after them.", "structure": {"cell": {"a": 4.022, "c": 19.907}, "sites": [["Pd", "2a", 0, 0, 0], ["Pd", "4d", 0, 0.5, 0.25], ["Pd", "8g", 0, 0.5, 0.1106], ["Bi", "2b", 0, 0, 0.5], ["P", "4e", 0, 0, 0.175]], "relaxed_in": "r²SCAN", "starting_structure": "a calculated one from the Alexandria database"}, "values": {"sites": {"Pd1": {"Vzz_1e21_V_per_m2": null}, "Pd2": {"Vzz_1e21_V_per_m2": null}, "Pd3": {"Vzz_1e21_V_per_m2": null}, "Bi": {"Vzz_1e21_V_per_m2": 19.9, "asymmetry": 0.0, "Vzz_axis": "along c", "isotope": "209Bi", "quadrupole_coupling_size_MHz": 203, "highest_NQR_line_MHz": 33.8}, "P": {"Vzz_1e21_V_per_m2": 0.78, "asymmetry": 0.0}}}, "ground_state": {"method": "r²SCAN", "program": "dft", "energy_above_hull_meV_per_atom": 46, "magnetic_order": "none"}, "notes_on_the_results": {"notes": ["In 10²¹ V/m², Vzz comes out as −4.46 (asymmetry 0.00) at Pd1, −1.31 (asymmetry 0.00) at Pd2 and −1.18 (asymmetry 0.67) at Pd3. That isn't given as a value, since it's what is left of large parts that cancel, on which our codes have disagreed.", "By Löwdin's projections, Bi's p orbital along the axis of Vzz holds 1.05 electrons, and the two across it 1.07 each on average. These counts move charge from anions to cations, so they compare only between sites with like neighbours, and to about 0.03 electron. In our tests an imbalance of under 0.2 electron followed the gradient poorly.", "At P, a coarser mesh of k-points may change the gradient by up to a quarter, or by 0.04 × 10²¹ V/m² where it is small."]}, "run_times": {"this_property": ["r²SCAN single point with electric field gradients (10 atoms, 2,700 k-points, 800 eV cutoff): 46 s on 16 vCPUs (AMD EPYC).", "r²SCAN single point with electric field gradients (10 atoms, 1,152 k-points, 800 eV cutoff): 87 s on 4 vCPUs (AMD EPYC).", "r²SCAN single point (10 atoms, 576 k-points): 24 s on 4 vCPUs (AMD EPYC).", "Together these used 20 vCPU-minutes."]}}